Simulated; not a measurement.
{"formula": "BaPtO3", "space_group": "C2/m", "property": "effective masses", "method": {"name": "r²SCAN without spin–orbit coupling or phonons, as the bare bands' conductivity masses, averaged over each edge's carriers at 300 K", "program": "The DFT code and BoltzTraP2 26.3.1", "known_error": "We have no test on the edges of a gap that may lie between d levels, whose masses depend strongly on the functional."}, "notes": ["A carrier's mass is the harmonic mean over directions.", "The distance to the next band is the least at one k-point, among the states within 0.1 eV of the edge.", "Spin–orbit coupling on its heavy atoms can change the masses markedly.", "Coordinates of k are in the reciprocal axes of the conventional cell.", "The remaining notes are on the crystal's structure and ground state.", "In our tests on compounds of Rh, Ir, Pd, Pt or Au with oxygen or a halogen, the gap in r²SCAN was typically 30 to 50% narrower than HSE06's, which may itself be too wide.", "With spin–orbit coupling a gap in r²SCAN is usually too narrow, so it needn't be nearer the real one than the gap without."], "caution": "The crystal's structure or ground state is in some doubt; see the notes after the results.", "values": {"electron_mass_mₑ": 1.3, "electron_masses_by_direction_mₑ": {"at 14° from the normal to the ab plane": 0.54, "at 14° from a": 4.5, "along b": 5.4}, "electron_density_of_states_mass_mₑ": 3.8, "effective_density_of_conduction_states_at_300_K_per_cm3": 1.9e+20, "conduction_bottom_at": "near k = (1, 0.34, −0.5)", "distance_to_the_next_conduction_band_eV": 0.09, "hole_mass_mₑ": 2.6, "hole_masses_by_direction_mₑ": {"at 4° from c": 1.3, "at 4° from the normal to the bc plane": 5.0, "along b": 5.7}, "hole_density_of_states_mass_mₑ": 5.3, "effective_density_of_valence_states_at_300_K_per_cm3": 3e+20, "valence_top_at": "zone-boundary point k = (0.5, 0.5, 0)", "distance_to_the_next_valence_band_eV": 0.04}, "structure": {"cell": {"a": 10.056, "b": 5.668, "c": 5.547, "beta": 103.01}, "sites": [["Ba", "4i", 0.3301, 0, 0.2693], ["Pt", "2a", 0, 0, 0], ["Pt", "2c", 0, 0, 0.5], ["O", "4i", 0.1521, 0, 0.8133], ["O", "8j", 0.0766, 0.227, 0.2836]], "relaxed_in": "r²SCAN", "starting_structure": "a calculated one from the Open Quantum Materials Database"}, "ground_state": {"method": "r²SCAN", "program": "dft", "energy_above_hull_meV_per_atom": 24, "magnetic_order": "none"}, "notes_on_the_results": {"notes": ["The remaining notes are on the crystal's structure and ground state.", "The crystal lies 24 meV per atom above another structure of this formula, one built by analogy with a form of BaMnO₃, in space group P6_3cm."]}, "run_times": {"this_property": ["r²SCAN single point with band energies, 2 runs (10 atoms, 72 k-points): 5 s (bands at 1 k-point) and 15 s (bands at 112 k-points) on 4 vCPUs (AMD EPYC).", "r²SCAN single point with band energies, 4 runs (10 atoms, 72 k-points): from 9 s (bands at 320 k-points) to 11 s (bands at 261 k-points) on 16 vCPUs (AMD EPYC), summing to 40 s.", "BoltzTraP2, band interpolation and Boltzmann transport (10 atoms, 6 bands, 638 irreducible k-points): 9 s on 4 vCPUs (Intel Xeon).", "Together these used 13 vCPU-minutes."]}}